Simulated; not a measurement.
{"formula": "Na2NpSe3", "space_group": "C2/m", "property": "Mössbauer parameters", "of": {"nucleus": "237Np"}, "method": {"name": "r²SCAN+rVV10", "program": "dft", "known_error": "In our tests its isomer shifts missed 6 measured ones by 6 mm/s on average, of a range of 92."}, "notes": ["The parameters are for atoms at rest. They are calculated with harder PAW data than usual. Velocities are for the γ ray of 59.54 keV. The coupling is eQVzz, for the ground level's tabulated quadrupole moment Q of +3886 mb (Stone, IAEA, INDC(NDS)-0833, 2021).", "The isomer shift is against NpAl₂, from the density at the nucleus by a straight line that is fitted to the measured shifts of 6 sites. So few sites, of which only one is in a metal, make the known error itself unsure. The one of Np(VI) was missed by 16 mm/s when it was left out of the fit. We haven't compared this nucleus's calculated couplings with measured ones.", "Spin–orbit coupling is left out, which can move the gradients at and beside Np. In our tests it moved some heavy elements' by next to nothing, and Bi's in Bi₂Se₃ by over half.", "The gradients are those of the magnetic state, whose order, uneven filling of the orbitals or slight distortion can give a site a gradient or an asymmetry that the structure's symmetry forbids.", "The remaining notes are on the crystal's structure and ground state.", "A partly filled 5f shell has several states in r²SCAN, and a calculation can end in one that is up to 0.1 eV per atom above the lowest, with another gap and another ranking of the magnetic orders.", "The ground state's moments on neptunium are the spins alone, without the orbital moments that spin–orbit coupling brings. The real moments on neptunium, and their order, may be quite different, or they may vanish.", "r²SCAN puts the filled 5f levels of neptunium too high and the empty ones too low, so the real gap may be much wider than r²SCAN's.", "With spin–orbit coupling a gap in r²SCAN+rVV10 is usually too narrow, so it needn't be nearer the real one than the gap without.", "r²SCAN+rVV10 can choose the wrong magnetic order, or give one to a crystal that really has none."], "caution": "The crystal's structure or ground state is in some doubt; see the notes after the results.", "structure": {"cell": {"a": 7.228, "b": 12.516, "c": 7.22, "beta": 109.56}, "sites": [["Na", "2a", 0, 0, 0], ["Na", "2d", 0, 0.5, 0.5], ["Na", "4g", 0, 0.3399, 0], ["Np", "4h", 0, 0.1673, 0.5], ["Se", "4i", 0.2264, 0, 0.7341], ["Se", "8j", 0.2452, 0.1763, 0.2664]], "relaxed_in": "r²SCAN+rVV10", "starting_structure": "a calculated one, made by putting other elements into a structure from the Materials Project or the Crystallography Open Database and relaxing it with the learned potential PET-OMat"}, "values": {"sites": {"Np": {"isomer_shift_mm_per_s": 1, "quadrupole_coupling_mm_per_s": null}}}, "ground_state": {"method": "r²SCAN+rVV10", "program": "dft", "energy_above_hull_meV_per_atom": 0, "magnetic_order": "antiferromagnetic"}, "notes_on_the_results": {"notes": ["At Np the calculation gives a quadrupole coupling eQVzz of +16.55 mm/s, from Vzz = +8.46 at 55° to its shortest bond (to Se) and η = 0.48, with Vzz in 10²¹ V/m².", "No quadrupole coupling is given as a value, since the f shell may be partly filled, and this calculation can't be relied on for which of its orbitals are filled.", "No hyperfine field is given, since at Np it usually comes mostly from the 5f electrons' orbital moment, which needs spin–orbit coupling.", "The remaining notes are on the crystal's structure and ground state.", "The ground state's band edges weren't searched for again with spin–orbit coupling, so its gap with that may be too wide."]}, "run_times": {"this_property": ["r²SCAN+rVV10 single point with electric field gradients, with its SCF unconverged (24 atoms, 75 k-points, spin-polarised, 800 eV cutoff): 29 min on 16 vCPUs (Intel Xeon).", "r²SCAN+rVV10 single point with electric field gradients (24 atoms, 75 k-points, spin-polarised, 800 eV cutoff): 13 min on 32 vCPUs (AMD EPYC).", "Together these used 15 vCPU-hours."]}}